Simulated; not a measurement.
{"formula": "Ba4ScNb3O12", "space_group": "Im-3m", "property": "orbital make-up of the electronic states", "method": {"name": "r²SCAN, with Löwdin's projections of the states", "program": "our DFT code", "known_error": "In our tests on 61 crystals, our DFT code and VASP agreed within 0.05 eV on a centre and 1 point on a share nine times in ten, but another choice of orbitals often changes a share by 10 to 60% of itself, and typically moves a centre by 0.1 eV, or by 0.3 for an early metal's d and 0.7 for a metal's p."}, "notes": ["Our DFT code projects the states on free atoms' orbitals, made orthogonal by Löwdin's method, and our own script averages over energy, so counts and shares are approximate.", "A shell's centre is the mean energy of the middle 80% of its filled states, over all its element's atoms, and its marks are the means around their 10% and 90% points. Its count includes its share of the bonds, so a formally empty shell has one too.", "What a shell has below the lowest energy that is counted, as in the 2s bands of N, O and F, is left out, so its count can be short.", "Energies are from the Fermi level, and states are counted down to −12 eV, or −17 for Ba 5p. A shell may have gaps between its marks, so its centre is a mean and needn't be a level. Weight in a distant band can pull a mark far out, and the centre too.", "Densities of states are of both spins, and are converged to about 5%, except beside narrow peaks and in dips. Those at the Fermi level are averaged over about 0.1 eV, so beside a steep edge they take in its tail.", "The rest of the states lies in shells that aren't named, such as most elements' outer s, or in no orbital, as between the atoms. Most metals' empty p shells aren't projected on, so their neighbours' counts and shares take in part of that weight.", "The empty d shell of Ba is projected on for the shares, and not for the counts.", "The d shells of Ba and Sc are wide enough to take in part of the neighbours' states, so their weight in the filled states and at the Fermi level can be too high.", "These states are calculated without spin–orbit coupling, which would split Ba 5p.", "The remaining notes are on the crystal's structure and ground state.", "Without a U, r²SCAN can turn an insulating oxide or halide with moments into a metal.", "r²SCAN can give a metal moments that are too large, or that the real one lacks, and can choose the wrong order."], "caution": "The crystal's structure or ground state is in some doubt; see the notes after the results.", "structure": {"cell": {"a": 8.22}, "sites": [["Ba", "8c", 0.25, 0.25, 0.25], ["Sc", "2a", 0, 0, 0], ["Nb", "6b", 0, 0.5, 0.5], ["O", "12d", 0.25, 0, 0.5], ["O", "12e", 0.2571, 0, 0]], "relaxed_in": "r²SCAN", "starting_structure": "a calculated one from the Alexandria database"}, "values": {"filled_shells": {"Ba 5p": {"electrons_per_atom": 5.9, "centre_eV": -13.74, "lower_mark_eV": -14.0, "upper_mark_eV": -12.4}, "Sc 3d": {"electrons_per_atom": 1.3, "centre_eV": -5.24, "lower_mark_eV": -6.9, "upper_mark_eV": -1.5}, "Nb 4d": {"electrons_per_atom": 2.8, "centre_eV": -5.69, "lower_mark_eV": -7.7, "upper_mark_eV": -0.2}, "O 2p": {"electrons_per_atom": 5.0, "centre_eV": -5.28, "lower_mark_eV": -7.1, "upper_mark_eV": -3.9}}, "states_at_the_fermi_level_per_eV_per_atom": 0.27, "mean_states_per_eV_per_atom_in_ranges_from_the_fermi_level": {"−1.5 to 0 eV": 0.067, "−0.3 to 0 eV": 0.23, "0 to 0.3 eV": 0.34, "0 to 1.5 eV": 0.37}, "shares_at_the_fermi_level_percent": {"Nb 4d": 76, "O 2p": 13, "Sc 3d": 5, "Ba 5d": 4, "the rest": 2}, "states_at_the_fermi_level_per_eV_per_atom_of_its_element": {"Ba 5d": 0.051, "Sc 3d": 0.29, "Nb 4d": 1.36, "O 2p": 0.061}}, "ground_state": {"method": "r²SCAN", "program": "our DFT code", "energy_above_hull_meV_per_atom": 12, "magnetic_order": "ferromagnetic", "kind_of_order_is_decided_in_this_method": false}, "notes_on_the_results": {"notes": ["Within 1.5 eV of the Fermi level the density of states, per eV and atom and averaged over about 0.1 eV, is highest (0.65) at the upper end of that range. Unaveraged, it is under 0.002, as in a gap or a very light band, from about −3.48 to −0.63 eV.", "The remaining notes are on the crystal's structure and ground state.", "The magnetic order is undecided, since the lowest states are too close to rank with confidence.", "The ground state's Fermi level lies about 0.7 eV above a gap of about 2.8 eV, with 2 electrons between them for every 20 atoms."]}, "run_times": {"this_property": ["Our DFT code, r²SCAN single point with density of states, 6 runs (20 atoms, 12×12×12 k-mesh for the density of states, spin-polarised): from 49 s (6×6×6 k-mesh) to 72 s (9×9×9 k-mesh) on 16 vCPUs, summing to 6.4 min.", "Of these, the runs added for the analysis of the shells (methods run: r²SCAN) used 49 vCPU-minutes.", "Of these, the runs added for the analysis of the Fermi level (methods run: r²SCAN) used 53 vCPU-minutes.", "A calculation may also rest on runs that weren't added for it."]}}